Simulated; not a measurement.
{"formula": "Na2MnSi2O6", "space_group": "Pnnm", "property": "relaxed structure and formation energy", "method": {"name": "r²SCAN+U (U = 1.7 eV on Mn)", "program": "dft", "known_error": "On oxides and halides with a U in our tests, it missed measured formation enthalpies by 0.03 eV per atom and volumes by 1% on average. Its competing phases and elements may have used any of our builds. Put on one zero, their energies agreed within 0.13 meV per atom in nine of ten, but about one magnetic run in fifty ended in another state."}, "notes": ["A learned potential took the relaxation's first steps, and DFT finished it. No distortion of lower symmetry was looked for, except any that an order of spins or orbitals brings, so the crystal may be unstable against one.", "The hull is built from a list of measured and predicted phases of these elements, in the same method. Most of those were relaxed by a learned potential and then loosely by DFT, which in a few left the potential's cell as it was.", "The energies of the metals with a U, and of O₂, F₂ and Cl₂, each have a shift that is fitted to measured formation enthalpies.", "A label such as Na1 counts that element's sites, in the structure's order.", "The formation energy is relative to bcc Na, Mn's fitted energy, diamond Si and O₂'s fitted energy.", "Our list of phases has no other structure of this formula, so none was compared.", "In our tests on oxides of divalent Mn or Ni, the gap in r²SCAN with a U was mostly too narrow, by up to 1.8 eV.", "r²SCAN+U can choose the wrong magnetic order, or give one to a crystal that really has none."], "values": {"formation_energy_eV_per_atom": -2.661, "energy_above_hull_meV_per_atom": 14, "band_gap_eV": 2.65, "gap_is_direct": true, "least_direct_gap_eV": 2.65, "density_g_per_cm3": 3.22, "volume_Å3_per_atom": 11.85, "magnetic_order": "antiferromagnetic", "kind_of_order_is_decided_in_this_method": true, "net_moment_μB_per_formula_unit": 0.0, "dimensions_of_bonding": 3, "is_polar": false, "nearest_neighbours_Å": {"Si–O": 1.6, "Mn–O": 2.14, "Na–O": 2.16}, "neighbours": {"Na1 and Na3": "8 O at 2.29 to 2.82 Å [more O from 3.07 Å]", "Na2": "8 O (2 at 2.16, 2 at 2.64 and 4 at 2.65 Å, the nearest two 180° apart) [NaO₈ hexagonal bipyramid]", "Mn1": "6 O (4 at 2.14 and 2 at 2.24 Å) [MnO₆ octahedron, angles 82 to 98°]", "Mn2": "6 O at 2.17 to 2.40 Å [MnO₆ octahedron, uneven bonds, angles 73 to 102°]", "Si1 and Si2": "4 O at 1.60 to 1.64 Å [SiO₄ tetrahedron, angles 103 to 124°]", "O1": "2 Si at 1.63 Å (168° apart) and 3 Na (1 at 2.64 and 2 at 2.71 Å)", "O2": "1 Si at 1.60 Å, 3 Na (1 at 2.16 and 2 at 2.80 Å) and 1 Mn at 2.17 Å", "O3 and O4": "1 Si at 1.61 Å, 2 Mn at 2.14 to 2.40 Å and 2 Na at 2.51 to 2.65 Å", "O5": "1 Si at 1.61 Å, 1 Mn at 2.20 Å and 3 Na (1 at 2.29, 1 at 2.48 and 1 at 2.69 Å)", "O6": "2 Si at 1.64 Å (160° apart) and 3 Na (1 at 2.42, 1 at 2.48 and 1 at 2.82 Å)"}, "shortest_distances_of_other_pairs_Å": {"Na–Si": 2.89, "Na–Mn": 2.98, "Mn–Mn": 3.12, "Si–Si": 3.23, "Mn–Si": 3.45, "Na–Na": 3.67}, "lowest_mixture_of_other_formulas": [{"formula": "Na2Mn3Si3O10", "space_group": "C2/c", "share_of_atoms": 0.545, "formation_energy_eV_per_atom": -2.623, "structure_is_by_analogy": true}, {"formula": "Na2Si2O5", "space_group": "P2_1/c", "share_of_atoms": 0.273, "formation_energy_eV_per_atom": -2.81, "structure_is_from": "the Materials Project"}, {"formula": "Na2SiO3", "space_group": "Cmc2_1", "share_of_atoms": 0.182, "formation_energy_eV_per_atom": -2.629, "structure_is_from": "the Materials Project"}], "energy_above_that_mixture_meV_per_atom": 14}, "structure": {"cell": {"a": 7.364, "b": 10.315, "c": 10.298}, "sites": [["Na", "2a", 0, 0, 0], ["Na", "2c", 0, 0.5, 0], ["Na", "8h", 0.0217, 0.2376, 0.2647], ["Mn", "2b", 0, 0, 0.5], ["Mn", "4g", 0.2336, 0.7356, 0], ["Si", "4g", 0.2471, 0.218, 0], ["Si", "8h", 0.2197, 0.5044, 0.2722], ["O", "4f", 0, 0.5, 0.2562], ["O", "4g", 0.0577, 0.2949, 0], ["O", "4g", 0.4423, 0.2872, 0], ["O", "8h", 0.2047, 0.0578, 0.3641], ["O", "8h", 0.2131, 0.8692, 0.1663], ["O", "8h", 0.232, 0.1214, 0.126]], "relaxed_in": "r²SCAN+U (U = 1.7 eV on Mn)", "before_relaxation": {"source": "a calculated one from the Materials Project", "space_group": "Pnnm", "cell": {"a": 7.46, "b": 10.463, "c": 10.419}, "sites": [["Na", "2a", 0, 0, 0], ["Na", "2c", 0, 0.5, 0], ["Na", "8h", 0.0197, 0.2338, 0.2651], ["Mn", "2b", 0, 0, 0.5], ["Mn", "4g", 0.2328, 0.7371, 0], ["Si", "4g", 0.252, 0.2204, 0], ["Si", "8h", 0.2174, 0.507, 0.2724], ["O", "4f", 0, 0.5, 0.2492], ["O", "4g", 0.0599, 0.2931, 0], ["O", "4g", 0.4447, 0.2918, 0], ["O", "8h", 0.2027, 0.0592, 0.3627], ["O", "8h", 0.2128, 0.8746, 0.1626], ["O", "8h", 0.2441, 0.1259, 0.127]]}}, "notes_on_the_results": {"notes": ["Its formula gives only the ratio of its atoms. Judged by their distances, some form Si6O18 groups.", "Through its 8 O, Na1 shares edges with 4 Na, 2 Mn and 6 Si, and corners with 8 Na. Through its 8 O, Na2 shares faces with 2 Mn, edges with 4 Na, 2 Mn and 4 Si, and corners with 4 Na and 2 Si. Through its 8 O, Na3 shares a face with 1 Mn, edges with 4 Na, 2 Mn and 5 Si, and corners with 6 Na and 1 Si. Through its 6 O, Mn1 shares faces with 2 Mn, edges with 6 Na, and corners with 6 Si. Through its 6 O, Mn2 shares faces with 3 Na and 1 Mn, edges with 3 Na, and corners with 6 Si. Through its 4 O, each Si shares edges with 5 Na, and corners with 1 Na, 3 Mn and 2 Si (Si–O–Si 160 to 168°).", "The relaxed crystal is itself among the listed phases, one from the Materials Project, and the Materials Project or the COD lists a sample in its space group.", "Occupations of the d shells' natural orbitals, out of 1 for each spin, with U = 1.7 eV on Mn: Mn1, majority 1.00 × 2, 0.99 × 3 and minority 0.09, 0.08, 0.03, 0.02 × 2; Mn2, majority 1.00 × 3, 0.99 × 2 and minority 0.07 × 2, 0.03 × 2, 0.02.", "The band gap is direct, at Γ. The valence bands are as high at the zone-boundary point k = (0, 0.5, 0), to within 0.01 eV. Here k is in the reciprocal axes of the conventional cell."]}, "run_times": {"relaxation_and_ground_state": ["The learned potential PET-OMat, first guess at the structure, which DFT may not use (66 atoms): 18 s on 4 vCPUs (AMD EPYC).", "r²SCAN+U single point, 27 runs (spin-polarised): from 16 s (66 atoms, 3×3×3 k-mesh, light settings) to 70 s (66 atoms, 54 k-points) on 16 vCPUs, summing to 18 min.", "r²SCAN+U relaxation (66 atoms, 3×3×3 k-mesh, spin-polarised, 5 steps): 50 s on 16 vCPUs (AMD EPYC).", "r²SCAN+U single point with band energies, 2 runs (66 atoms, 54 k-points, spin-polarised): 93 s (bands at 20 k-points) and 2.7 min (bands at 60 k-points) on 16 vCPUs (Intel Xeon).", "Together these used 6.3 vCPU-hours."]}}